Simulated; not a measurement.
{"film": "amorphous Si₄O₅N₂", "guest": "Sb", "charge": "0", "method": "Plane-wave PAW DFT in our DFT code, at Γ, in fixed periodic cells with one added atom of the guest. Many starts were proposed by a learned potential, and r²SCAN found every structure here, with a cutoff of 330 eV, coarse grids and a held total spin. Energies are single points at those structures, with a free spin and the program's search for lower electronic states, in r²SCAN, r²SCAN+rVV10 and PBEsol at 570 eV, and in HSE06 and DD-PBE0 at 510 eV. (The cutoffs are smooth, and the program's warnings quote their upper ends, 10% higher.) Another method may prefer another site, spin or path than r²SCAN's. DD-PBE0 is PBE0 with 1/ε∞ of exact exchange, here 0.39. A full shell with a wide gap was tested for a magnetic state only in r²SCAN. There is no spin–orbit coupling, and no thermal or zero-point term. A cell's highest filled and lowest empty Kohn–Sham levels are given where they lie at the guest, shifted for its images, which can put them outside the gap.", "cells": "The film is modelled by 6 periodic cells, with no surface, which were chosen from 32 for a low energy, a wide gap and few dangling bonds. First learned NEP potentials quenched them from the melt at a median rate of about 4 K/ps and a chosen density, with springs against gas molecules, and the learned PET-MAD-S 1.6 annealed those. r²SCAN, in an earlier build of our DFT code, then aged each by keeping whichever of over 100 local disturbances lowered it, and r²SCAN+rVV10 relaxed it to zero stress. This record uses 2 of them.", "check_against_measurements": "This film and charge haven't been checked. In the method's main check, which it missed, singly charged ions' barriers in SiO₂ and As₂Se₃ were about a quarter too low. Six looser comparisons were from 56% too low to 31% too high, and four disputed or doubtful measurements were missed by factors of 2 to 9.", "known_errors": "Cells' barriers scatter by a median 21% of their mean. A missed chain leaves a barrier too high, and a missed site too low. Searched twice as hard from another seed, 11 barriers under 2.8 eV moved by a mean of 7% (37% at worst). Higher ones are usually too high: 11 moved by a mean of 12% (39% at worst), mostly downwards. The RPA, at r²SCAN's structures, differed from 113 full shells' barriers by a mean of 4%, and VASP's r²SCAN from 14 barriers by 1%. In cells four times as large, 9 barriers at charge +1 moved by a mean of 1.4%, and 3 other saddles weren't found again. Real films have rarer and deeper traps, and other defects, than a few small cells do.", "film_alone": {"atoms_in_a_cell": {"N": 20, "O": 50, "Si": 40}, "density_g_per_cm3": 2.5, "r²SCAN_permittivity_at_Γ_as_a_median_of_three_cells": {"static": 4.71, "optical": 2.55}, "gap_at_Γ_eV": {"r²SCAN": 4.7, "r²SCAN+rVV10": 4.6, "PBEsol": 4.09, "HSE06": 5.65, "DD-PBE0": 7.7}}, "definitions": "A cell's barrier is the highest top on the lowest chain of hops found that takes the guest from its lowest site to a site at least 10 Å away, and counts from the lowest site. The search, in r²SCAN, pulled the guest from the low sites in many directions, ran elastic bands between some of them, converged the saddles that mattered, and relaxed to both sides of each. The other methods were run only at the first site and r²SCAN's one or two highest tops, so they can miss their own highest. It's that atom's own barrier, with no field and no other defect. The charge is the whole cell's, and the barrier has no correction for its images. The film's strain energy is that of its atoms as they stand, with the guest taken away, over the untouched film. Its lasting change compares the last site with the first, each emptied and relaxed. Two of the film's atoms count as bonded up to 0.33 Å over their covalent radii's sum, unless both are Si, Ge, B or P and they share two or more N, O or C neighbours. A bond is listed as broken or made only if their distance also changes by over 0.5 Å, and a metal's contacts with metals, Si or Ge aren't listed.", "this_charge's_mean_energy_over_the_stablest_at_mid-gap_eV": {"r²SCAN": 0.0, "HSE06": 0.0}, "mean_barrier_eV": {"r²SCAN": 4.1, "r²SCAN+rVV10": 4.04, "PBEsol": 3.5, "HSE06": 4.11, "DD-PBE0": 4.28}, "methods_spread_percent_of_r²SCAN's": 19, "methods_agree_on_the_cells'_order": true, "rates": {"about": "log₁₀ of the rate a second of such a move, from each method's mean barrier, with an assumed prefactor of 10¹³ a second, no field, and the film and the charge unchanged. An error of 0.2 eV is 1.5 powers of ten at 400 °C.", "100 °C": {"r²SCAN": -42.4, "r²SCAN+rVV10": -41.6, "PBEsol": -34.3, "HSE06": -42.5, "DD-PBE0": -44.8, "r²SCAN's_slowest_and_fastest_cells": [-43.8, -40.9]}, "400 °C": {"r²SCAN": -17.7, "r²SCAN+rVV10": -17.2, "PBEsol": -13.2, "HSE06": -17.8, "DD-PBE0": -19.0, "r²SCAN's_slowest_and_fastest_cells": [-18.5, -16.9]}}, "by_cell": {"cell 1": {"search": "4 paths that a learned potential proposed, 638 pulls (52 of them drawing together atoms of the film that had lost a bond) and 12 bands met 91 sites and 30 converged saddles, in 18,517 force calls, of which the last 7,096 gained little or nothing.", "barrier_eV": {"r²SCAN+rVV10": 3.95, "PBEsol": 3.39, "HSE06": 3.96, "DD-PBE0": 4.06}, "r²SCAN": {"lowest_site": {"film's_bonds_changed": {"broken": {"Si–N": 1}}, "neighbours_Å": "N 2.05, Si 2.58", "guest's_Bader_charge_e": 0.68, "cell's_moment_μB": 1.0, "guest's_Hirshfeld_moment_μB": 0.75, "highest_filled_level": {"over_the_film's_valence_edge_eV": 1.78, "share_on_the_guest": 0.66}, "lowest_empty_level": {"over_the_film's_valence_edge_eV": 3.4, "share_on_the_guest": 0.66}, "film's_strain_energy_eV": 3.65, "atoms_within_3.6_Å_of_the_guest_xyz": "N -1.22 0.76 1.47; Si -2.12 -1.43 -0.33; N -0.30 -0.45 -3.16; O 2.33 -0.89 -2.10; Si -2.91 0.54 1.46; Si -1.25 0.23 3.09; O -3.31 -0.38 0.17; O -0.35 -1.06 3.31"}, "highest_top": {"distance_from_the_lowest_site_Å": 10.7, "film's_bonds_changed_since_then": {"made": {"Si–N": 1}}, "neighbours_Å": "N 2.24, O 2.60, Si 2.77, Si 2.85", "guest's_Bader_charge_e": 0.26, "cell's_moment_μB": 1.0, "guest's_Hirshfeld_moment_μB": 0.65, "highest_filled_level": {"over_the_film's_valence_edge_eV": 2.18, "share_on_the_guest": 0.51}, "lowest_empty_level": {"over_the_film's_valence_edge_eV": 3.65, "share_on_the_guest": 0.56}, "film's_strain_energy_eV": 2.46, "atoms_within_3.6_Å_of_the_guest_xyz": "N 2.09 -0.70 -0.42; O -2.37 -0.77 -0.76; O 0.08 2.60 0.80; Si -1.34 -1.60 -1.81; Si 0.74 1.79 2.09; O 0.04 -2.50 -1.45; Si 1.64 -2.26 -1.28; Si 2.82 -0.41 1.26; Si -0.49 3.11 -0.64; O -1.64 2.31 -1.54; N 2.07 0.64 2.40; N 0.81 2.99 -1.73; O -1.10 -0.87 -3.27"}, "hops": [{"top_eV": 1.99, "neighbours_at_the_top_Å": "none (the nearest is N at 2.92)", "next_site_eV": 1.33, "neighbours_there_Å": "none (the nearest is O at 3.23)", "guest_moves_Å": 4.5, "film's_largest_move_Å": 1.8, "lesser_sites_passed": 3}, {"top_eV": 1.62, "neighbours_at_the_top_Å": "none (the nearest is O at 2.92)", "next_site_eV": 1.46, "neighbours_there_Å": "N 2.26, Si 2.55", "guest_moves_Å": 4.6, "film's_largest_move_Å": 0.2, "lesser_sites_passed": 1}, {"neighbours_at_the_top_Å": "N 2.24, O 2.60, Si 2.77, Si 2.85", "next_site_eV": 3.79, "neighbours_there_Å": "N 2.23, O 2.41, Si 2.53", "guest_moves_Å": 3.6, "film's_largest_move_Å": 0.7, "lesser_sites_passed": 1}, {"top_eV": 3.97, "neighbours_at_the_top_Å": "N 2.18, O 2.43, Si 2.73", "next_site_eV": 3.44, "neighbours_there_Å": "N 2.06, Si 2.50, O 2.56", "guest_moves_Å": 0.5, "film's_largest_move_Å": 0.8}], "film's_bonds_changed_at_the_end": {"broken": {"Si–N": 1}, "made": {"Si–N": 1}}, "lasting_change_in_the_film_eV": 0.0}}, "cell 2": {"search": "5 paths that a learned potential proposed, 352 pulls (18 of them drawing together atoms of the film that had lost a bond) and 31 bands met 64 sites and 17 converged saddles, in 10,783 force calls, of which the last 7,207 gained little or nothing.", "barrier_eV": {"r²SCAN": 4.2, "r²SCAN+rVV10": 4.13, "PBEsol": 3.61, "HSE06": 4.25, "DD-PBE0": 4.49}, "r²SCAN": {"lowest_site": {"film's_bonds_changed": {"broken": {"Si–N": 1}}, "neighbours_Å": "N 2.09, Si 2.52", "guest's_Bader_charge_e": 0.59, "cell's_moment_μB": 1.0, "guest's_Hirshfeld_moment_μB": 0.69, "highest_filled_level": {"over_the_film's_valence_edge_eV": 1.22, "share_on_the_guest": 0.59}, "lowest_empty_level": {"over_the_film's_valence_edge_eV": 2.75, "share_on_the_guest": 0.6}, "film's_strain_energy_eV": 2.7, "atoms_within_3.6_Å_of_the_guest_xyz": "N -1.82 0.74 -0.71; Si 0.98 2.17 0.83; O 2.38 -0.71 1.25; Si -2.88 -0.59 -0.62; O 2.08 -2.11 -0.86; O 1.54 1.60 2.24; O -1.15 -2.82 0.86; Si -1.83 1.95 -1.88; O -2.99 -1.06 0.94; O -0.36 2.16 -2.59; O 2.13 2.74 -0.13; N 0.26 -1.83 -2.99; Si 2.52 0.36 2.49"}, "highest_top": {"distance_from_the_lowest_site_Å": 5.0, "film's_bonds_changed_since_then": {"made": {"Si–N": 1}}, "neighbours_Å": "N 2.37, O 2.59", "guest's_Bader_charge_e": 0.18, "cell's_moment_μB": 1.0, "guest's_Hirshfeld_moment_μB": 0.68, "highest_filled_level": {"over_the_film's_valence_edge_eV": 2.12, "share_on_the_guest": 0.54}, "lowest_empty_level": {"over_the_film's_valence_edge_eV": 3.64, "share_on_the_guest": 0.57}, "film's_strain_energy_eV": 1.38, "atoms_within_3.6_Å_of_the_guest_xyz": "N -1.04 -2.08 0.46; O 2.12 1.49 0.04; O 0.01 2.61 -0.66; O -2.19 -1.02 -1.62; Si -2.08 -1.28 1.71; O 0.70 -1.70 2.35; Si -1.40 -2.38 -1.24; Si 0.40 -2.77 1.17; Si 1.56 2.42 -1.15; O -1.71 -0.08 2.77; N 0.08 -2.57 -2.07; Si -0.62 3.15 0.78; O -0.83 0.88 -3.10; Si 1.80 -2.45 -1.47; O -1.54 2.36 1.86; O 1.60 -2.98 0.09; N 1.87 1.48 -2.53; O 2.70 0.03 2.21; Si -2.19 0.06 -2.83; Si 3.16 1.20 1.22"}, "hops": [{"top_eV": 2.99, "neighbours_at_the_top_Å": "N 1.93, Si 2.56, Si 2.61", "next_site_eV": 0.54, "neighbours_there_Å": "N 2.10, Si 2.52, O 2.61", "guest_moves_Å": 0.6, "film's_largest_move_Å": 1.7}, {"top_eV": 4.2, "neighbours_at_the_top_Å": "N 2.37, O 2.59", "next_site_eV": 3.96, "neighbours_there_Å": "N 2.22, Si 2.45", "guest_moves_Å": 5.3, "film's_largest_move_Å": 1.1}, {"top_eV": 4.15, "neighbours_at_the_top_Å": "O 2.21, Si 2.52, O 2.64", "next_site_eV": 2.56, "neighbours_there_Å": "N 2.28, Si 2.63", "guest_moves_Å": 3.9, "film's_largest_move_Å": 0.8, "lesser_sites_passed": 1}, {"top_eV": 3.17, "neighbours_at_the_top_Å": "O 2.43, N 2.66, Si 2.77", "next_site_eV": 2.62, "neighbours_there_Å": "N 2.32", "guest_moves_Å": 2.1, "film's_largest_move_Å": 0.2}, {"top_eV": 2.81, "neighbours_at_the_top_Å": "N 2.30", "next_site_eV": 2.59, "neighbours_there_Å": "N 2.37", "guest_moves_Å": 1.2, "film's_largest_move_Å": 0.4}], "film's_bonds_changed_at_the_end": {"made": {"Si–N": 1}}, "lasting_change_in_the_film_eV": 0.0}}}, "doubts": ["Some of these results are doubtful; see the notes after them."], "notes_on_the_results": {"doubts": ["In cell 1 a clearly lower chain goes 9.5 Å, so the barrier depends much on the distance that is asked."]}, "run_times": ["further relaxations at one charge, in r²SCAN at the searches' cutoff, in our DFT code, 2 runs (111 atoms): 96 to 100 s each on one H100.", "a stretch of the search for hops, in r²SCAN at the searches' cutoff, in our DFT code, 5 runs (111 atoms): 708 to 1,937 s each on one H100.", "searches for saddles and their ends with a learned potential, and not DFT, 4 runs (111 atoms): 135 to 157 s each on one shared H100.", "saddles from proposed paths, in r²SCAN at the searches' cutoff, in our DFT code, 2 runs (111 atoms): 135 to 140 s each on one H100.", "bands that could complete a lower chain, in r²SCAN at the searches' cutoff, in our DFT code (111 atoms): 95 s on one H100.", "single points in r²SCAN, with the search for lower states, in our DFT code, 6 runs (110 to 111 atoms): 144 to 543 s each on 8 vCPUs (AMD EPYC 9755).", "single points in r²SCAN, then r²SCAN+rVV10, then PBEsol, with the search for lower states, in our DFT code, 6 runs (111 atoms): 160 to 209 s each on 8 vCPUs (AMD EPYC 9755).", "single points in HSE06, then DD-PBE0, with the search for lower states, in our DFT code, 6 runs (111 atoms): 21 to 46 s each on one H100.", "relaxations of the film with the guest taken out, in r²SCAN at the searches' cutoff, in our DFT code, 2 runs (110 atoms): 179 to 209 s each on 4 vCPUs (AMD EPYC 9755)."]}